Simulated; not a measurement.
{"formula": "AgRhSe2", "space_group": "C2/m", "property": "band gap", "method": {"name": "HSE06, without phonons or spin–orbit coupling, but for the values that name the coupling", "program": "dft", "known_error": "In our tests on 13 compounds of Ru, Rh or Os without moments, to which it gave under 2.3 eV, HSE06's gap was always wider than the measured one, by 0.35 eV on average."}, "notes": ["HSE06's band edges were sought on its k-mesh, at points where the ground state's bands lie at or near their edges, and where its own levels pointed to a narrower gap. So a place that symmetry doesn't fix is usually taken from those bands, and is only rough.", "Coordinates of k are in the reciprocal axes of the conventional cell."], "values": {"band_gap_eV": 0.74, "gap_type": "indirect", "valence_top_at": "Γ", "conduction_bottom_at": "near k = (0.39, 0, −0.41)", "least_direct_gap_eV": 1.03, "least_direct_gap_at": "near k = (0.3, 0, −0.38)", "band_gap_with_spin_orbit_eV": 0.73}, "structure": {"cell": {"a": 13.888, "b": 3.734, "c": 6.476, "beta": 98.09}, "sites": [["Ag", "4i", 0.0191, 0, 0.2702], ["Rh", "4i", 0.2478, 0, 0.2482], ["Se", "4i", 0.16, 0, 0.8828], ["Se", "4i", 0.3451, 0, 0.6007]], "relaxed_in": "r²SCAN", "starting_structure": "a calculated one from the Alexandria database"}, "ground_state": {"method": "r²SCAN", "program": "dft", "energy_above_hull_meV_per_atom": 37, "band_gap_eV": 0.29, "magnetic_order": "none"}, "notes_on_the_results": {"notes": ["The gap with spin–orbit coupling is HSE06's, less the 0.01 eV that the coupling takes from the gap in r²SCAN on this structure."]}, "run_times": {"this_property": ["HSE06 single point with band energies (8 atoms, 135 k-points, bands at 15 k-points): 43 s on 16 vCPUs (Intel Xeon).", "HSE06 single point (8 atoms, 135 k-points): 27 s on 16 vCPUs (Intel Xeon).", "r²SCAN+SOC single point with band energies (8 atoms, 120 k-points, with a search for the band edges over many further k-points): 14 s on 16 vCPUs (Intel Xeon).", "Together these used 22 vCPU-minutes.", "Of these, the runs added for a study of the band edges with spin–orbit coupling (methods run: r²SCAN+SOC) used 3.7 vCPU-minutes.", "A calculation may also rest on runs that weren't added for it."]}}